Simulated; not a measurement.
{"formula": "MgRhAl4", "space_group": "Pmma", "property": "relaxed structure and formation energy", "method": {"name": "r²SCAN", "program": "dft", "known_error": "On alloys and other crystals with few anions or none in our tests, it missed measured formation enthalpies by 0.05 eV per atom and volumes by 1.5% on average. Its competing phases and elements may have used any of our builds. Put on one zero, their energies agreed within 0.13 meV per atom in nine of ten, but about one magnetic run in fifty ended in another state."}, "notes": ["A learned potential took the relaxation's first steps, and DFT finished it. No distortion of lower symmetry was looked for, except any that an order of spins or orbitals brings, so the crystal may be unstable against one.", "The hull is built from a list of measured and predicted phases of these elements, in the same method. Most of those were relaxed by a learned potential and then loosely by DFT, which in a few left the potential's cell as it was.", "In our tests the cohesive energies of 22 transition metals missed by 0.4 eV per atom on average, and a compound carries its elements' errors in proportion.", "The states at the Fermi level are averaged over about 0.1 eV.", "A label such as Al1 counts that element's sites, in the structure's order.", "The formation energy is relative to hcp Mg, fcc Rh and fcc Al.", "Our list of phases has no other structure of this formula, so none was compared."], "structure": {"cell": {"a": 7.987, "b": 3.906, "c": 6.587}, "sites": [["Mg", "2e", 0.25, 0, 0.3987], ["Rh", "2e", 0.25, 0, 0.7987], ["Al", "2a", 0, 0, 0], ["Al", "2f", 0.25, 0.5, 0.0587], ["Al", "4j", 0.0598, 0.5, 0.6921]], "relaxed_in": "r²SCAN", "before_relaxation": {"source": "a calculated one from the Alexandria database", "space_group": "Pmma", "cell": {"a": 8.076, "b": 3.886, "c": 6.659}, "sites": [["Mg", "2e", 0.25, 0, 0.402], ["Rh", "2e", 0.25, 0, 0.8004], ["Al", "2a", 0, 0, 0], ["Al", "2f", 0.25, 0.5, 0.0624], ["Al", "4j", 0.0573, 0.5, 0.6908]]}}, "values": {"formation_energy_eV_per_atom": -0.457, "energy_above_hull_meV_per_atom": 17, "cohesive_energy_eV_per_atom": 4.04, "band_gap_eV": 0.0, "states_at_fermi_level_per_eV_per_atom": 0.24, "unenhanced_sommerfeld_coefficient_mJ_per_K2_per_mol_of_atoms": 0.57, "density_g_per_cm3": 3.8, "volume_Å3_per_atom": 17.12, "magnetic_order": "none", "dimensions_of_bonding": 3, "is_polar": false, "nearest_neighbours_Å": {"Rh–Al": 2.4, "Mg–Rh": 2.63}, "neighbours": {"Mg": "1 Rh at 2.63 Å and 12 Al at 2.97 to 3.30 Å", "Rh": "8 Al (2 at 2.40, 4 at 2.57 and 2 at 2.60 Å) and 1 Mg at 2.63 Å", "Al1": "2 Rh at 2.40 Å (180° apart), 8 Al (4 at 2.82 and 4 at 2.86 Å) and 2 Mg at 3.30 Å [cuboctahedron]", "Al2": "2 Rh at 2.60 Å, 8 Al (4 at 2.82, 2 at 2.85 and 2 at 2.97 Å) and 2 Mg at 2.97 Å [distorted cuboctahedron]", "Al3": "2 Rh at 2.57 Å, 6 Al at 2.70 to 3.04 Å and 4 Mg (2 at 3.14 and 2 at 3.21 Å)"}, "shortest_distances_of_other_pairs_Å": {"Mg–Mg": 3.91, "Rh–Rh": 3.91}, "lowest_mixture_of_other_formulas": [{"formula": "Rh2Al9", "space_group": "P2_1/c", "share_of_atoms": 0.382, "formation_energy_eV_per_atom": -0.517, "structure_is_from": "the Materials Project"}, {"formula": "Rh2Al5", "space_group": "P6_3/mmc", "share_of_atoms": 0.34, "formation_energy_eV_per_atom": -0.797, "structure_is_from": "the Materials Project"}, {"formula": "Mg3Al2", "space_group": "P4_132", "share_of_atoms": 0.278, "formation_energy_eV_per_atom": -0.018, "structure_is_from": "OQMD"}], "energy_above_that_mixture_meV_per_atom": 17}, "notes_on_the_results": {"notes": ["The relaxed crystal is itself among the listed phases, one from Alexandria.", "No moments survive from a start with parallel spins."]}, "run_times": {"relaxation_and_ground_state": ["The learned potential PET-MAD, first guess at the structure, which DFT may not use (12 atoms): 14 s on 4 vCPUs (Intel Xeon).", "r²SCAN single point, 4 runs (12 atoms): from 7 s (168 k-points, light settings) to 17 s (420 k-points) on 4 vCPUs (Intel Xeon), summing to 52 s.", "r²SCAN relaxation, 2 runs (12 atoms): 9 s (420 k-points, 4 steps) and 10 s (200 k-points, 6 steps) on 16 vCPUs.", "r²SCAN single point with band energies (12 atoms, 250 k-points, bands at 204 k-points): 13 s on 16 vCPUs (Intel Xeon).", "Together these used 13 vCPU-minutes."]}}